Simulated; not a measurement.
{"formula": "La2Ir4Ga3Al", "space_group": "P-4m2", "property": "orbital make-up of the electronic states", "method": {"name": "r²SCAN, with Löwdin's projections of the states", "program": "our DFT code", "known_error": "In our tests on 61 crystals, our DFT code and VASP agreed within 0.05 eV on a centre and 1 point on a share nine times in ten, but another choice of orbitals often changes a share by 10 to 60% of itself, and typically moves a centre by 0.1 eV, or by 0.3 for an early metal's d and 0.7 for a metal's p."}, "notes": ["Our DFT code projects the states on free atoms' orbitals, made orthogonal by Löwdin's method, and our own script averages over energy, so counts and shares are approximate.", "A shell's centre is the mean energy of the middle 80% of its filled states, over all its element's atoms, and its marks are the means around their 10% and 90% points. Its count includes its share of the bonds, so a formally empty shell has one too.", "Energies are from the Fermi level, and states are counted down to −12 eV, or −17 for La 5d, Ga 4s, Ga 4p and Al 3p. A shell may have gaps between its marks, so its centre is a mean and needn't be a level. Weight in a distant band can pull a mark far out, and the centre too.", "Densities of states are of both spins, and are converged to about 5%, except beside narrow peaks and in dips. Those at the Fermi level are averaged over about 0.1 eV, so beside a steep edge they take in its tail.", "The rest of the states lies in shells that aren't named, such as most elements' outer s, or in no orbital, as between the atoms. Most metals' empty p shells aren't projected on, so their neighbours' counts and shares take in part of that weight.", "The d shell of La is wide enough to take in part of the neighbours' states, so its weight in the filled states and at the Fermi level can be too high.", "The f shell of La is empty in the free atom, so its count is mixed in from other states, and its weight in the filled states and at the Fermi level depends much on the projection.", "These states are calculated without spin–orbit coupling, which would split Ir 5d."], "values": {"filled_shells": {"La 5d": {"electrons_per_atom": 2.0, "centre_eV": -3.0, "lower_mark_eV": -7.0, "upper_mark_eV": -0.5}, "La 4f": {"electrons_per_atom": 0.2, "centre_eV": -2.06, "lower_mark_eV": -4.5, "upper_mark_eV": -0.4}, "Ir 5d": {"electrons_per_atom": 8.1, "centre_eV": -2.65, "lower_mark_eV": -4.6, "upper_mark_eV": -1.3}, "Ga 4s": {"electrons_per_atom": 1.1, "centre_eV": -7.18, "lower_mark_eV": -8.7, "upper_mark_eV": -2.7}, "Ga 4p": {"electrons_per_atom": 2.1, "centre_eV": -3.41, "lower_mark_eV": -6.4, "upper_mark_eV": -0.7}, "Al 3p": {"electrons_per_atom": 1.9, "centre_eV": -3.8, "lower_mark_eV": -7.9, "upper_mark_eV": -0.7}}, "states_at_the_fermi_level_per_eV_per_atom": 0.4, "mean_states_per_eV_per_atom_in_ranges_from_the_fermi_level": {"−1.5 to 0 eV": 0.53, "−0.3 to 0 eV": 0.43, "0 to 0.3 eV": 0.47, "0 to 1.5 eV": 0.54}, "shares_at_the_fermi_level_percent": {"Ir 5d": 32, "La 5d": 22, "Ga 4p": 20, "Al 3p": 9, "Ga 4s": 4, "La 4f": 3, "the rest": 10}, "states_at_the_fermi_level_per_eV_per_atom_of_its_element": {"La 5d": 0.44, "La 4f": 0.063, "Ir 5d": 0.32, "Ga 4s": 0.056, "Ga 4p": 0.27, "Al 3p": 0.36}}, "structure": {"cell": {"a": 4.286, "c": 10.291}, "sites": [["La", "2g", 0, 0.5, 0.2384], ["Ir", "1a", 0, 0, 0], ["Ir", "1b", 0.5, 0.5, 0], ["Ir", "2g", 0, 0.5, 0.6305], ["Ga", "1c", 0.5, 0.5, 0.5], ["Ga", "2g", 0, 0.5, 0.8764], ["Al", "1d", 0, 0, 0.5]], "relaxed_in": "r²SCAN", "starting_structure": "a calculated one from the Alexandria database"}, "ground_state": {"method": "r²SCAN", "program": "our DFT code", "energy_above_hull_meV_per_atom": 17, "magnetic_order": "none"}, "notes_on_the_results": {"notes": ["Within 1.5 eV of the Fermi level the density of states, per eV and atom and averaged over about 0.1 eV, is highest (0.97) at the lower end of that range. Within 1.5 eV of the Fermi level it is lowest (0.35) at −0.70 eV."]}, "run_times": {"this_property": ["Our DFT code, r²SCAN single point with density of states (10 atoms, 256 k-points, 1,575-point k-mesh for the density of states): 31 s on 16 vCPUs (AMD EPYC)."]}}